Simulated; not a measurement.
{"formula": "DyOF", "space_group": "R-3m", "property": "point defect", "of": {"defect": "interstitial H"}, "method": {"name": "HSE06 supercell at one k-point, with the atoms held where r²SCAN left them after a search in PBEsol, and corrected for its size", "program": "VASP 6.6.1, with our DFT code for the band gap and the permittivities, and pydefect 0.10.1 for the correction", "known_error": "Hydrogen's levels were 0.09 eV from measured ones on average in eight semiconductors, though in wide gaps it came out deep where a shallow state is also seen."}, "notes": ["Charges from +1 to −1 were calculated, in a supercell of 66 atoms whose images lie 10.0 Å apart. There, at one mean-value k-point, away from Γ, VASP relaxed eleven defect structures with PBEsol, and then, with r²SCAN, the best at each charge that the defect held. A relaxation stops, often at its first step in the second functional, once it is predicted to gain under 4 meV more in the first or 8 meV in the second, and that gain is counted. One that runs out of steps may have up to 50 meV left. The size correction (after Kumagai and Oba) uses a static permittivity of 11.8 to 12.5 by axis.", "Only its likeliest places were calculated, so a lower one may have been missed. Only the nearest neighbours are listed, so longer bonds may be left out.", "The remaining notes are on the crystal's structure and ground state.", "Dy is calculated as trivalent, with its 4f electrons held in the core, so their moment and levels are left out. Its PAW file is pslibrary's, regenerated with an added f projector that was set by agreement with VASP.", "The gap in r²SCAN is usually too narrow, but the 4f levels that are left out, above all Pr's and Tb's, can really lie inside a wide gap, and make the real one narrower still."], "caution": "Some of these results are doubtful; see the notes after them.", "structure": {"cell": {"a": 3.789, "c": 18.845}, "sites": [["Dy", "6c", 0, 0, 0.2417], ["O", "6c", 0, 0, 0.1213], ["F", "6c", 0, 0, 0.3696]], "relaxed_in": "r²SCAN", "starting_structure": "a calculated one from the Materials Project"}, "values": {"host_band_gap_eV": 6.66, "stable_charges": [1, -1], "transition_levels": [{"charges": "+1/-1", "above_valence_band_eV": 3.9, "below_conduction_band_eV": 2.76}]}, "ground_state": {"method": "r²SCAN", "program": "our DFT code", "energy_above_hull_meV_per_atom": 0, "magnetic_order_without_4f_moments": "none"}, "notes_on_the_results": {"notes": ["VASP then ran HSE06 on three of the defect's structures and on the perfect cell, with the atoms held. Those are the states that were stable in r²SCAN or might become so, and the hybrid hasn't tested any other charge. The valence-band top is the perfect cell's highest level, moved by r²SCAN's step from its k-point to the true top, and the gap of 6.7 eV is HSE06's by our DFT code. The 4f electrons of Dy are held in the core, so any band edge, level or trapping that they would bring is left out.", "As the Fermi level rises through the gap, the defect's charge goes from +1 to −1. (+1/−1) lies 3.90 eV above the valence-band top and 2.76 eV below the conduction-band bottom. It takes more than one electron at once (negative U), and there the charge 0 lies 1.19 eV higher.", "Counting from the valence-band top, the study from r²SCAN's energies, in the same gap, has (+1/−1) at 3.81 eV.", "At a charge of +1, it has 1 O at 0.98 Å. At a charge of −1, it has 6 O at 2.45 Å, 6 Dy at 2.51 Å and 2 F at 2.51 Å.", "HSE06 often makes so wide a gap too narrow, by a few tenths of an eV or, in the widest, by over 2 eV, so levels may lie further from one edge or both than is given, and one just inside the true gap may be missed."]}, "run_times": {"this_property": ["Our DFT code, r²SCAN single point (6 atoms, 108 k-points): 5 s on 4 vCPUs (Intel Xeon).", "Our DFT code, HSE06 single point with band energies (6 atoms, 64 k-points, bands at 2 k-points): 18 s on 16 vCPUs (AMD EPYC).", "Our DFT code, r²SCAN single point with band energies (6 atoms, 256 k-points, bands at 4 k-points): 9 s on 4 vCPUs (AMD EPYC).", "Our DFT code, r²SCAN DFPT Γ-point phonons, permittivity and Born charges with their ground state (6 atoms, 108 k-points): 36 s on 4 vCPUs (AMD EPYC 9R45).", "pydefect, finite-size charge corrections, 13 runs: 2 to 4 s each on 4 vCPUs, summing to 33 s.", "Its runs, timed or not, include those on the perfect crystal, and the semilocal search for the defect's structures."]}}